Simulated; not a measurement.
{"formula": "Sr5(PO4)3Cl", "space_group": "P6_3/m", "property": "Bader charges", "method": {"name": "r²SCAN, with Bader's analysis of the density", "program": "our DFT code", "known_error": "In our tests on over 100 crystals, our DFT code's and VASP's mean charges of an element differed by 0.01 e in the median, and by about 0.3 e at most, in perchlorates, where our DFT code's match a calculation with all the electrons."}, "notes": ["A Bader charge is not an oxidation state: in a salt it's usually smaller, and in an alloy it also counts how the atoms share the space.", "Our own script averages the atoms' charges, and gives any maximum of the density on a bond between two like atoms of a non-metal or metalloid to those atoms.", "The remaining notes are on the crystal's structure and ground state.", "The gap in r²SCAN is typically 20 to 30% too narrow, by our tests."], "structure": {"cell": {"a": 9.898, "c": 7.191}, "sites": [["Sr", "4f", "1/3", "2/3", 0.0012], ["Sr", "6h", 0.008, 0.2572, 0.25], ["P", "6h", 0.4073, 0.3721, 0.25], ["O", "6h", 0.1435, 0.6622, 0.25], ["O", "6h", 0.533, 0.1209, 0.25], ["O", "12i", 0.0894, 0.3561, 0.5763], ["Cl", "2b", 0, 0, 0]], "relaxed_in": "r²SCAN", "starting_structure": "a measured one from the Crystallography Open Database"}, "values": {"mean_charges_e": {"Sr": 1.68, "P": 3.86, "O": -1.6, "Cl": -0.83}, "mean_basin_volumes_Å3": {"Sr": 16.7, "P": 2.8, "O": 15.5, "Cl": 27.1}}, "ground_state": {"method": "r²SCAN", "program": "our DFT code", "energy_above_hull_meV_per_atom": 0, "magnetic_order": "none"}, "run_times": {"this_property": ["Our DFT code, r²SCAN single point with Bader charges (42 atoms, 96 k-points): 24 s on 16 vCPUs (AMD EPYC)."]}}